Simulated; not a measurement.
{"formula": "KSbSe2", "space_group": "P-1", "property": "relaxed structure and ground state", "method": {"name": "r²SCAN0", "program": "dft", "in_general": "The crystal is relaxed with density functional theory in a plane-wave PAW code, using r²SCAN0, a hybrid of r²SCAN with a quarter of exact exchange, with spin. DFT starts from a learned potential's guess (PET-MAD or PET-OMat) where that lies near the starting structure, and from the starting structure too where the guess goes far. A few collinear magnetic orders are tried wherever a moment survives, and the relaxation keeps the starting symmetry unless such an order lowers it. All this is at 0 K, for perfectly ordered crystals, without zero-point energy, spin–orbit coupling, a Hubbard U or long-range dispersion forces. Here r²SCAN relaxes each crystal first and searches its magnetic orders. r²SCAN0 then relaxes it again on a coarser k-mesh, and its energy is corrected to the usual mesh by the change that r²SCAN shows between the two. In HSE06, where we tested it, that leaves an error of about 2 meV per atom in an insulator, and up to 20 in a metal. Where both functionals give a crystal no moments and a gap of over 0.15 eV, and r²SCAN shows that the coarser mesh displaces its structure, that is corrected in the same way.", "caveats": ["Here k is in the reciprocal axes of the conventional cell. r²SCAN0 is meant for wide gaps. In our tests, those that it put under 5 eV were 0.8 eV too wide on average."]}, "values": {"volume_Å3_per_atom": 31.28, "density_g_per_cm3": 4.23, "formation_energy_eV_per_atom": -0.845, "band_gap_eV": 2.98, "least_direct_gap_eV": 2.99, "magnetic_order": "none"}, "structure": {"cell": {"a": 6.507, "b": 6.522, "c": 12.457, "alpha": 98.27, "beta": 99.03, "gamma": 102.69}, "sites": [["K", "2i", 0.0583, 0.3212, 0.152], ["K", "2i", 0.4198, 0.7287, 0.5902], ["Sb", "2i", 0.0767, 0.1936, 0.6494], ["Sb", "2i", 0.494, 0.7807, 0.0901], ["Se", "2i", 0.0602, 0.2084, 0.4038], ["Se", "2i", 0.1065, 0.2108, 0.8767], ["Se", "2i", 0.4805, 0.8204, 0.8674], ["Se", "2i", 0.4829, 0.2473, 0.6732]], "relaxed_in": "r²SCAN0", "starting_structure": "a measured one from the Crystallography Open Database", "before_relaxation": {"space_group": "P-1", "cell": {"a": 6.445, "b": 6.45, "c": 12.481, "alpha": 99.25, "beta": 99.44, "gamma": 103.16}, "sites": [["K", "2i", 0.0637, 0.3241, 0.1536], ["K", "2i", 0.4159, 0.7264, 0.5868], ["Sb", "2i", 0.0792, 0.1955, 0.6512], ["Sb", "2i", 0.4912, 0.7759, 0.086], ["Se", "2i", 0.0631, 0.2142, 0.4057], ["Se", "2i", 0.1036, 0.2157, 0.8792], ["Se", "2i", 0.4758, 0.8173, 0.8646], ["Se", "2i", 0.4909, 0.2526, 0.6762]]}}, "measured": ["Measured at an unlisted temperature: a = 6.445 Å, b = 6.450 Å, c = 12.481 Å, α = 99.25°, β = 99.44° and γ = 103.16° (Zeitschrift für Naturforschung B 32, 1346, 1977; COD 7221206). The relaxed volume is 2.6% larger. In the measured cell, the relaxed fractional coordinates put every atom within 0.06 Å of its measured place."], "notes_on_the_results": {"notes": ["Relaxed KSbSe₂: space group P-1, 16 atoms in the primitive cell, 31.28 Å³ per atom, 4.23 g/cm³", "Neighbours: K1 and K2 have 7 Se at 3.25 to 3.86 Å. Sb1 and Sb2 have 4 Se at 2.53 to 3.06 Å [SbSe₄, with angles of 86 to 178°]. Se1 has 2 Sb at 2.53 and 3.06 Å and 4 K (3 at 3.25 to 3.32 and 1 at 3.86 Å). Se2 and Se3 have 2 Sb at 2.54 to 2.81 Å (93° apart) and 3 K at 3.35 to 3.50 Å. Se4 has 2 Sb at 2.55 and 2.96 Å (89° apart) and 4 K at 3.31 to 3.75 Å. The shortest Sb–Sb distance is 3.88 Å, K–K 3.90 Å and K–Sb 3.90 Å.", "Formation energy: −0.845 eV per atom, from bcc K (space group Im-3m), rhombohedral Sb (space group R-3m) and trigonal Se (space group P3_121).", "Magnetism: no moments.", "r²SCAN had relaxed the crystal to 31.54 Å³ per atom.", "Band gap (r²SCAN0): 2.98 eV, indirect, from the zone-boundary point k = (0.5, −0.5, 0) to the zone-boundary point k = (0, 0.5, 0). The least direct gap is 2.99 eV, at the zone-boundary point k = (0, 0.5, 0). On this structure r²SCAN's gap is 1.76 eV, and direct. Here k is in the reciprocal axes of the conventional cell. r²SCAN0 is meant for wide gaps. In our tests, those that it put under 5 eV were 0.8 eV too wide on average."]}, "run_times": {"this_calculation": ["r²SCAN single point, 3 runs (16 atoms): from 16 s (24 k-points, spin-polarised) to 23 s (100 k-points) on 16 vCPUs (Intel Xeon), summing to 60 s.", "r²SCAN single point (16 atoms, 18 k-points): 7 s on 4 vCPUs (AMD EPYC).", "r²SCAN relaxation (16 atoms, 24 k-points, 9 steps): 27 s on 16 vCPUs (Intel Xeon).", "r²SCAN0 relaxation (16 atoms, 18 k-points, 6 steps): 66 s on 32 vCPUs (AMD EPYC).", "r²SCAN single point with band energies, 3 runs (16 atoms, 24 k-points): from 23 s (bands at 90 k-points) to 35 s (bands at 110 k-points) on 16 vCPUs, summing to 88 s.", "r²SCAN0 single point with band energies (16 atoms, 24 k-points, bands at 4 k-points): 39 s on 32 vCPUs (AMD EPYC).", "Together these used 1.7 vCPU-hours."]}}